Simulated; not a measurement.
{"formula": "Co2(TeO3)Cl2", "space_group": "P2_1/m", "property": "band gap and magnetic moments under pressure", "method": {"name": "r²SCAN+U+rVV10 (U = 2.3 eV on Co), from cells of slightly less and more volume with the shape and atoms relaxed, at 0 K", "program": "dft", "known_error": "In our tests of r²SCAN on nine mostly stiff crystals without moments, the gap's dE/d ln V was on average 1.0 eV from the measured one and its dE/dP 7 meV per GPa, though a soft crystal's error per GPa can be many times that, and those tests say nothing of a magnet's slopes."}, "notes": ["Its molecules, chains or layers are only weakly bound to one another, so the modulus, and any slope per GPa, is rough.", "The slopes leave out spin–orbit coupling, which can change them.", "The remaining notes are on the crystal's structure and ground state.", "In our tests on oxides, the gap in r²SCAN with a U missed measured ones by 0.5 eV on average, and was about as often too wide as too narrow.", "r²SCAN+U+rVV10 can choose the wrong magnetic order, or give one to a crystal that really has none."], "caution": "Some of these results are doubtful; see the notes after them.", "structure": {"cell": {"a": 5.077, "b": 6.697, "c": 8.075, "beta": 106.44}, "sites": [["Co", "2a", 0, 0, 0], ["Co", "2e", 0.2557, 0.25, 0.7932], ["Te", "2e", 0.6023, 0.25, 0.2555], ["Cl", "2e", 0.1594, 0.25, 0.4924], ["Cl", "2e", 0.7441, 0.25, 0.7868], ["O", "2e", 0.2575, 0.25, 0.0705], ["O", "4f", 0.2442, 0.5408, 0.8409]], "relaxed_in": "r²SCAN+U+rVV10 (U = 2.3 eV on Co)", "starting_structure": "a calculated one from the Materials Project"}, "values": {"gap_slope_with_pressure_meV_per_GPa": -16.7, "gap_slope_with_log_volume_eV": 0.82, "least_direct_gap_slope_with_log_volume_eV": 0.92, "log_moment_slope_with_log_volume": 0.03, "hydrostatic_bulk_modulus_GPa": 49.1}, "ground_state": {"method": "r²SCAN+U+rVV10", "program": "dft", "energy_above_hull_meV_per_atom": 0, "band_gap_eV": 3.07, "band_gap_with_spin_orbit_eV": 3.06, "magnetic_order": "antiferromagnetic"}, "notes_on_the_results": {"notes": ["With 2% less and more volume (steps of 0.02 in ln V), and the shape and atoms relaxed, in the same magnetic order, the pressure changes by +1.04 and −0.92 GPa, which is a bulk modulus of 49.1 GPa. Each 1% of volume changes a by 0.07%, b by 0.19% and c by 0.73%, and the angles too.", "The r²SCAN+U+rVV10 gap changes by −16 meV when squeezed and by +16 meV when stretched, so dE/d ln V is 0.82 eV and dE/dP is −16.7 meV per GPa.", "The least direct gap changes by −19 meV when squeezed and by +18 meV when stretched, so its dE/d ln V is 0.92 eV and its dE/dP is −18.8 meV per GPa.", "The integral of the spin density's size, which is 0.73 μB per atom, changes by −0.06% when squeezed and by +0.06% when stretched, so d ln m/d ln V is 0.03.", "A slope of under 1 eV in the volume is within the method's error, so even its sign is unsure."]}, "run_times": {"this_property": ["r²SCAN+U+rVV10 relaxation in a fixed cell, 11 runs (32 atoms, 72 k-points, spin-polarised): from 2.0 min (4 steps) to 6.5 min (5 steps) on 16 vCPUs (AMD EPYC), summing to 44 min.", "r²SCAN+U+rVV10 single point with band energies, 3 runs (32 atoms, 72 k-points, spin-polarised): from 74 s (bands at 47 k-points) to 1.7 min (bands at 82 k-points) on 16 vCPUs (AMD EPYC), summing to 4.4 min.", "Together these used 13 vCPU-hours."]}}